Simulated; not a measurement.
{"formula": "CsMn(SeO4)2", "space_group": "C2/m", "property": "altermagnetism and spin splitting", "method": {"name": "r²SCAN", "program": "dft", "known_error": "Its classing of a given order agreed with a second analysis for all 137 antiferromagnets in our tests, so it is as sure as the calculated order and structure."}, "notes": ["These values belong to the calculated collinear order, which may well not be the real one, and another order would have others.", "In the calculated order, spins are opposed in all of the Mn–Mn pairs at 5.17 Å and in none at 5.34 Å. The real crystal's pattern can be another.", "The remaining notes are on the crystal's structure and ground state.", "r²SCAN can choose the wrong magnetic order, or give one to a crystal that really has none."], "caution": "The crystal's structure or ground state is in some doubt; see the notes after the results.", "values": {"is_altermagnet": false, "largest_spin_moment_within_a_sphere_μB": 3.32}, "structure": {"cell": {"a": 8.845, "b": 5.344, "c": 8.699, "beta": 93.29}, "sites": [["Cs", "2a", 0, 0, 0], ["Mn", "2c", 0, 0, 0.5], ["Se", "4i", 0.3721, 0, 0.6752], ["O", "4i", 0.2402, 0, 0.5377], ["O", "4i", 0.3186, 0, 0.8499], ["O", "8j", 0.014, 0.2502, 0.3401]], "relaxed_in": "r²SCAN", "starting_structure": "a calculated one, made by putting other elements into a structure from the Materials Project or the Crystallography Open Database and relaxing it with the learned potential PET-OMat"}, "ground_state": {"method": "r²SCAN", "program": "dft", "energy_above_hull_meV_per_atom": 30, "magnetic_order": "antiferromagnetic"}, "notes_on_the_results": {"notes": ["It isn't an altermagnet, since a translation takes one spin's atoms to the other's, which makes the two spins' bands the same at every k-point. None of the orders that were searched is one.", "The remaining notes are on the crystal's structure and ground state.", "In rougher runs, whose k-points may differ, another magnetic order lies only 0.4 meV per Mn above the one that is given, and has a gap in r²SCAN that is about 0.3 eV wider.", "Without a U, the gap in r²SCAN of a compound with moments on an open d shell can be several times too narrow."]}}